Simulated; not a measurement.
{"formula": "FrGeH3", "space_group": "Pmn2_1", "property": "refractive index and optical absorption", "method": {"name": "r²SCAN+rVV10 by independent particles, moved to HSE06's gap, without excitons, local fields, phonons or spin–orbit coupling", "program": "dft", "known_error": "In our tests on 54 crystals with direct gaps over 1.2 eV, it missed the refractive index measured below the gap by 3% on average, while Abbe numbers were about a quarter too high, and absorption near the edge was often only half the measured."}, "notes": ["The onsets share the error of HSE06's gap. In our tests on 150 semiconductors to which it gave 1 to 4 eV, HSE06 missed the measured gap by 0.3 eV on average, and was up to about 1 eV too narrow in ionic ones.", "The remaining notes are on the crystal's structure and ground state.", "Nearly all the compounds of Fr from which the hull is built are copies of like elements' compounds, so a missing competing phase is likelier than usual.", "The gap in r²SCAN+rVV10 is typically 20 to 30% too narrow, by our tests."], "caution": "The crystal's structure or ground state is in some doubt; see the notes after the results.", "values": {"refractive_index_at_long_wavelengths": 2.03, "electronic_permittivity": 4.1, "refractive_index_at_589_nm": 2.15, "refractive_index_at_589_nm_by_polarisation": {"along a": 2.15, "along b": 2.14, "along c": 2.16}, "birefringence_at_long_wavelengths": 0.023, "birefringence_at_589_nm": 0.027, "abbe_number": null, "onset_of_direct_absorption_at_1_per_μm_eV": 2.71, "onset_above_band_gap_eV": 0.09, "onset_of_direct_absorption_at_10_per_μm_eV": 3.57, "direct_absorption_at_589_nm_per_μm": 0, "efficiency_of_an_ideal_solar_cell_0.5_μm_thick_by_direct_absorption_percent": 8.4}, "structure": {"cell": {"a": 6.584, "b": 4.661, "c": 6.496}, "sites": [["Fr", "2a", 0, 0.0014, 0], ["Ge", "2a", 0, 0.5252, 0.5062], ["H", "2a", 0, 0.1814, 0.5094], ["H", "4b", 0.1742, 0.5305, 0.3335]], "relaxed_in": "r²SCAN+rVV10", "starting_structure": "a guess, made by putting other elements into another crystal's structure, with its cell estimated from like compounds, by learned potentials and a fit to DFT's volumes"}, "ground_state": {"method": "r²SCAN+rVV10", "program": "dft", "energy_above_hull_meV_per_atom": 0, "magnetic_order": "none"}, "notes_on_the_results": {"notes": ["Every transition is moved up by 0.46 eV, which makes the least direct gap 2.64 eV, as in HSE06. The band gap in HSE06 is 2.61 eV, and without phonons nothing is absorbed between the two.", "The transition across r²SCAN+rVV10's least direct gap, at Γ, is weak: its Kane energy 2|p|²/m is 0.43 eV, as a mean over polarisations (0.00 along a, 0.00 along b and 1.3 along c). The first transition at that point whose mean Kane energy is 1 eV or more lies 0.08 eV higher.", "Some polarisation reaches 1 per μm at 2.69 eV, and at 3.31 eV all of them do, a spread of 0.62 eV. By axis, it is first reached at 2.70 eV along a, 3.31 eV along b and 2.69 eV along c.", "Up to 10 eV, the mean ε₂, smoothed by 0.1 eV, has peaks of 5.2 at 4.4 eV, 5.0 at 6.9 eV and 3.2 at 9.5 eV.", "The mean index rises by 0.1348 from 656 to 486 nm, for an Abbe number of 8.5, which doesn't count, since the crystal absorbs at or near those wavelengths.", "Sunlight (AM1.5G) offers 4.9 mA/cm² above the band gap of 2.61 eV, of which a film 500 nm thick on a mirror, with no reflection at its front, absorbs 3.9. With only the radiative loss of a perfect absorber with that gap, a film's efficiency would be 8.4%.", "The remaining notes are on the crystal's structure and ground state.", "The crystal's relaxation moved far from the starting structure."]}, "run_times": {"this_property": ["HSE06 single point with band energies (10 atoms, 54 k-points, bands at 2 k-points): 8 s on 16 vCPUs (AMD EPYC).", "r²SCAN+rVV10 single point with independent-particle optics, 2 runs (10 atoms, 90 k-points): 49 s (1 k-point for the optics, 17 empty bands) and 5.3 min (39 empty bands, k·p interpolation between the k-points) on 4 vCPUs (Intel Xeon).", "Together these used 27 vCPU-minutes."]}}